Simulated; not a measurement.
{"formula": "La2InGe2", "space_group": "Pbam", "property": "plasma frequency and Fermi velocity", "method": {"name": "r²SCAN", "program": "The DFT code and BoltzTraP2 26.3.1", "known_error": "In our tests on 28 metals, its plasma frequencies missed the measured ones by 13% in the median and were mostly too high, most of all in the magnets Fe and FeSn, at 1.7 and 2.6 times the measured."}, "notes": ["BoltzTraP2 interpolated the bands from 198 irreducible k-points. The sums over the Fermi surface are at 300 K, without spin–orbit coupling. The plasma frequency is Drude's, unscreened. All electrons are taken to have one mean free path λ, which isn't calculated. Correlations that make electrons heavier are left out."], "caution": "The crystal's structure or ground state is in some doubt; see the notes after the results.", "structure": {"cell": {"a": 7.836, "b": 15.266, "c": 4.45}, "sites": [["La", "4g", 0.113, 0.2171, 0], ["La", "4g", 0.2502, 0.4644, 0], ["In", "4h", 0.06, 0.6225, 0.5], ["Ge", "4h", 0.0617, 0.0764, 0.5], ["Ge", "4h", 0.1788, 0.8125, 0.5]], "relaxed_in": "r²SCAN", "starting_structure": "a guess, made by putting other elements into another crystal's structure, and relaxing or resizing it with learned potentials"}, "values": {"plasma_frequency_eV": 2.34, "rms_fermi_velocity_1e5_m_per_s": 3.82, "resistivity_times_mean_free_path_1e-16_ohm_m2": 36.4, "lowest_plasma_frequency_eV": 1.44, "highest_plasma_frequency_eV": 3.3, "resistivity_times_mean_free_path_along_best_axis_1e-16_ohm_m2": 18.4, "resistivity_times_mean_free_path_along_worst_axis_1e-16_ohm_m2": 88.6}, "ground_state": {"method": "r²SCAN", "program": "dft", "energy_above_hull_meV_per_atom": 14, "magnetic_order": "none"}, "notes_on_the_results": {"notes": ["The plasma frequency is 3.30 eV along c, 1.87 along b and 1.44 along a, with a root mean square of 2.34. On their own k-mesh, these sums have 0.38 states per eV and atom at the Fermi level.", "The resistivity times λ is 18.4 × 10⁻¹⁶ Ω m² along c, 59.1 along b and 88.6 along a, with a harmonic mean of 36.4.", "The remaining notes are on the crystal's structure and ground state.", "The crystal lies 14 meV per atom above another structure of this formula, one from the Materials Project in space group P4/mbm."]}, "run_times": {"this_property": ["r²SCAN single point with band energies, 5 runs (20 atoms, 84 k-points): from 22 s (bands at 40 k-points) to 1.9 min (bands at 320 k-points) on 16 vCPUs (Intel Xeon), summing to 5.9 min.", "BoltzTraP2, band interpolation and Boltzmann transport, 3 runs (20 atoms): from 3 s (8 bands, 40 irreducible k-points) to 4 s (10 bands, 198 irreducible k-points) on 4 vCPUs (AMD EPYC), summing to 10 s.", "Together these used 95 vCPU-minutes."]}}